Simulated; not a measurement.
{"formula": "CoTi4(PO4)6", "space_group": "R-3", "property": "electric field gradients and quadrupole couplings", "method": {"name": "r²SCAN+U (U = 2.3 eV on Co and 1.4 eV on Ti)", "program": "dft", "known_error": "In our tests on 74 crystals, none a known magnet or with a U, 83 quadrupole couplings lay typically 10% from the measured ones, but small ones can be far off, and in four salts with nearly degenerate d orbitals Fe's Mössbauer splittings were mostly 1.6 to 3 times too large."}, "notes": ["The gradients are for atoms at rest. Vzz is the tensor's principal value of largest size. A coupling is the size of eQVzz/h, for the isotope's tabulated quadrupole moment Q (Stone, IAEA, INDC(NDS)-0833, 2021). A site's number counts its element's sites in the structure's order.", "The gradients are those of the magnetic state, whose order, uneven filling of the orbitals or slight distortion can give a site a gradient or an asymmetry that the structure's symmetry forbids. Where it makes a site's atoms differ, the largest is given. An NQR line leaves out the hyperfine field of that order, which would split it.", "The remaining notes are on the crystal's structure and ground state.", "In our tests on oxides, the gap in r²SCAN with a U missed measured ones by 0.5 eV on average, and was about as often too wide as too narrow.", "r²SCAN+U can choose the wrong magnetic order, or give one to a crystal that really has none."], "caution": "Some of these results are doubtful; see the notes after them.", "values": {"sites": {"Co": {"Vzz_1e21_V_per_m2": -7.63, "asymmetry": 0.88, "Vzz_axis": "at 58° to its shortest bond (to O)", "isotope": "59Co", "quadrupole_coupling_size_MHz": 77.5, "highest_NQR_line_MHz": 15.2}, "Ti1": {"Vzz_1e21_V_per_m2": -0.37, "asymmetry": 0.09, "isotope": "49Ti", "quadrupole_coupling_size_MHz": 2.19, "highest_NQR_line_MHz": 0.469}, "Ti2": {"Vzz_1e21_V_per_m2": 1.95, "asymmetry": 0.09, "isotope": "49Ti", "quadrupole_coupling_size_MHz": 11.6, "highest_NQR_line_MHz": 2.49}, "P": {"Vzz_1e21_V_per_m2": -1.73, "asymmetry": 0.66}, "O1": {"Vzz_1e21_V_per_m2": 9.79, "asymmetry": 0.06, "isotope": "17O", "quadrupole_coupling_size_MHz": 6.06, "highest_NQR_line_MHz": 1.82}, "O2": {"Vzz_1e21_V_per_m2": 9.88, "asymmetry": 0.09, "isotope": "17O", "quadrupole_coupling_size_MHz": 6.11, "highest_NQR_line_MHz": 1.83}, "O3": {"Vzz_1e21_V_per_m2": 9.31, "asymmetry": 0.18, "isotope": "17O", "quadrupole_coupling_size_MHz": 5.76, "highest_NQR_line_MHz": 1.72}, "O4": {"Vzz_1e21_V_per_m2": 9.49, "asymmetry": 0.7, "isotope": "17O", "quadrupole_coupling_size_MHz": 5.88, "highest_NQR_line_MHz": 1.63}}}, "structure": {"cell": {"a": 8.581, "c": 20.625}, "sites": [["Co", "3a", 0, 0, 0], ["Ti", "6c", 0, 0, 0.1459], ["Ti", "6c", 0, 0, 0.3683], ["P", "18f", 0.0076, 0.292, 0.7462], ["O", "18f", 0.0117, 0.1922, 0.8079], ["O", "18f", 0.0102, 0.1914, 0.6866], ["O", "18f", 0.0219, 0.1965, 0.4187], ["O", "18f", 0.0277, 0.8434, 0.9233]], "relaxed_in": "r²SCAN+U (U = 2.3 eV on Co and 1.4 eV on Ti)", "starting_structure": "a calculated one from the Materials Project"}, "ground_state": {"method": "r²SCAN+U", "program": "dft", "energy_above_hull_meV_per_atom": 0, "magnetic_order": "ferromagnetic", "kind_of_order_is_decided_in_this_method": false}, "notes_on_the_results": {"notes": ["By Löwdin's projections, Co's d orbitals hold 7.17 electrons, and dxy + dx²−y² − (dxz + dyz)/2 − dz² is −0.21, with z along the axis of Vzz. These counts move charge from anions to cations, so they compare only between sites with like neighbours, and to about 0.03 electron. A positive imbalance makes Vzz more positive, but uneven p orbitals, which aren't counted, often outweigh it.", "Where the asymmetry is near 1, Vzz's sign and axis say little.", "The remaining notes are on the crystal's structure and ground state.", "The magnetic order is undecided, since the lowest states are too close to rank with confidence. The spins lie 8.5 Å or more apart and hardly couple, so they would be paramagnetic at all but the lowest temperatures.", "The electrons with a U may settle in several states, and this is the lowest that a search found in this cell."]}, "run_times": {"this_property": ["r²SCAN+U single point with electric field gradients (35 atoms, 144 k-points, spin-polarised): 2.4 min on 16 vCPUs (AMD EPYC).", "r²SCAN+U single point (35 atoms, 144 k-points, spin-polarised): 2.2 min on 16 vCPUs (AMD EPYC).", "Together these used 74 vCPU-minutes."]}}